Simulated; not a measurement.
{"formula": "SnMoO4", "space_group": "I4_1md", "property": "vacancy", "of": {"defect": "Sn vacancy", "charge": 0}, "method": {"name": "r²SCAN supercell, relaxed in a fixed cell", "program": "dft", "known_error": "In 25 pure metals the vacancy's energy was 0.3 eV from the measured one on average and up to 1.1 eV off; no alloy or metallic compound was checked, and of magnetic compounds only two oxides, whose O vacancies were 0.3 and 0.9 eV too high."}, "notes": ["It is in a ferromagnetic supercell of 72 atoms that repeats every 9.4 Å.", "In the compound the chemical potential of Sn is at most its element's, and wherever it is lower, the vacancy costs less by as much.", "The values leave out spin–orbit coupling.", "The remaining notes are on the crystal's structure and ground state.", "Without a U, r²SCAN can turn an insulating oxide or halide with moments into a metal.", "r²SCAN can give a metal moments that are too large, or that the real one lacks, and can choose the wrong order."], "structure": {"cell": {"a": 6.639, "c": 6.411}, "sites": [["Sn", "4a", 0, 0, 0], ["Mo", "4a", 0, 0, 0.5002], ["O", "8b", 0, 0.1931, 0.2509], ["O", "8b", 0, 0.1977, 0.7454]], "relaxed_in": "r²SCAN", "starting_structure": "a calculated one, made by putting other elements into a structure from the Materials Project or the Crystallography Open Database and relaxing it with the learned potential PET-OMat"}, "values": {"formation_energy_with_its_atom_put_in_its_element_eV": 2.37, "the_same_with_no_atom_moved_eV": 6.57, "element_as": "grey Sn (space group Fd-3m)", "change_of_net_moment_muB": -4.0}, "ground_state": {"method": "r²SCAN", "program": "dft", "energy_above_hull_meV_per_atom": 72, "magnetic_order": "ferromagnetic"}, "notes_on_the_results": {"notes": ["Relaxing moves the nearest atoms: 6 O by 0.06 to 0.28 Å outwards.", "A learned potential (PET-OMat) gave DFT its first guess. It also pushed the atoms around this vacancy to look for other minima, and the lowest that it reached in that way led DFT to the same energy as another starting structure."]}, "run_times": {"this_property": ["The learned potential PET-OMat, relaxations of a supercell with a vacancy (71 atoms, 1 defect position): 86 s on 16 vCPUs (AMD EPYC).", "r²SCAN relaxation in a fixed cell, 3 runs (24 k-points, spin-polarised): from 2.0 min to 4.1 min (both of those: 71 atoms, 7 steps) on 16 vCPUs, summing to 8.9 min.", "r²SCAN single point, 4 runs (spin-polarised): from 68 s (12 atoms, 1,080 k-points) to 14 min (71 atoms, 180 k-points) on 16 vCPUs, summing to 19 min.", "r²SCAN single point (12 atoms, 144 k-points, spin-polarised): 21 s on 4 vCPUs (AMD EPYC).", "Together these used 7.8 vCPU-hours.", "Its runs, timed or not, include those on the perfect crystal, but not any shared ones behind its element's energy."]}}